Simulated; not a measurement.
{"formula": "K3Cd2SbO6", "space_group": "C2/m", "property": "point defect", "of": {"defect": "Mn on Sb's site"}, "method": {"name": "r²SCAN supercell at one k-point, searched from several starting structures in PBEsol, corrected for its size, and set against HSE06's band edges", "program": "VASP 6.6.1, with our DFT code for the band edges and the permittivity, and pydefect 0.10.1 for the correction", "known_error": "Twenty-nine levels of Ti to Cu, nearly all in tetrahedral semiconductors, were 0.2 eV from measured ones on average, but both in gaps of over 3.5 eV were 0.8 too high; formation energies were 0.5 eV off for Schottky and Frenkel pairs, nearly all in halides, and a like calculation of neutral oxygen vacancies was 0.8 eV off."}, "notes": ["Charges from +3 to −2 were calculated, in a supercell of 60 atoms whose images lie 9.8 Å apart. There, at one mean-value k-point, away from Γ, VASP relaxed 34 defect structures with PBEsol, and then, with r²SCAN, the best at each charge that the defect held. A relaxation stops, often at its first step in the second functional, once it is predicted to gain under 4 meV more in the first or 8 meV in the second, and that gain is counted. One that runs out of steps may have up to 50 meV left. The size correction (after Kumagai and Oba) uses a static permittivity of 7.8 to 11.8 by axis.", "O₂ is taken as no richer than at 1000 K and 1 bar, and all else is at 0 K.", "The remaining notes are on the crystal's structure and ground state.", "The gap of an oxide of Zn, Cd, In or tetravalent Sn in r²SCAN is often half the real one."], "caution": "Some of these results are doubtful; see the notes after them.", "values": {"host_band_gap_eV": 3.33, "stable_charges": [1, 0, -1], "transition_levels": [{"charges": "+1/0", "above_valence_band_eV": 0.81, "below_conduction_band_eV": 2.52}, {"charges": "0/-1", "above_valence_band_eV": 1.31, "below_conduction_band_eV": 2.01}], "formation_energy_with_fermi_level_at_valence_band_top_eV": {"+2": 2.07, "+1": 1.66, "0": 2.46, "-1": 3.78}, "formation_energy_with_fermi_level_in_mid_gap_eV": 2.11, "growth_for_these_energies": {"favours_the_defect": "most", "chemical_potentials_from_elements_at_0_K_eV": {"Mn": -6.5, "Sb": -5.66}, "in_equilibrium_with": ["solid CdO from the Materials Project", "solid K₃MnO₄ (structure by analogy)"]}, "unpaired_electrons": {"+1": null, "0": null, "-1": 3}, "capture_of_a_carrier": {"charge_before": 0, "captures": "electron", "zero_phonon_line_eV": 2.01, "relaxation_energy_eV": 0.5, "mean_phonon_energy_meV": 57, "huang_rhys_factor": 8.8, "classical_barrier_to_nonradiative_capture_eV": 1.13, "emission_peak_if_radiative_eV": 1.51, "emission_width_at_300_K_eV": 0.45}}, "structure": {"cell": {"a": 5.797, "b": 10.029, "c": 6.353, "beta": 107.64}, "sites": [["K", "2a", 0, 0, 0], ["K", "4g", 0, 0.324, 0], ["Cd", "4h", 0, 0.1659, 0.5], ["Sb", "2d", 0, 0.5, 0.5], ["O", "4i", 0.2735, 0, 0.6895], ["O", "8j", 0.2084, 0.3542, 0.6859]], "relaxed_in": "r²SCAN", "starting_structure": "a calculated one from the Alexandria database"}, "ground_state": {"method": "r²SCAN", "program": "our DFT code", "energy_above_hull_meV_per_atom": 0, "magnetic_order": "none"}, "notes_on_the_results": {"notes": ["Aligned by the mean electrostatic potential, HSE06's valence-band top lies 0.76 eV below r²SCAN's, and its conduction-band bottom 0.24 eV above r²SCAN's, whose gap is 2.32 eV with the supercell's settings. These values leave out spin–orbit coupling, which hardly changes the ground state's gap. Unless it is said below, a deep level stays put while those edges move, so its depth changes by that edge's shift.", "At a charge of +1, with five unpaired electrons and 59% of the atoms' spin on one Mn, it has 6 O at 1.93 Å, where Sb had 6 O at 2.03 Å. At a charge of 0, with four unpaired electrons and 75% of the atoms' spin on one Mn, it has 6 O at 1.95 Å, where Sb had 6 O at 2.03 Å. At a charge of −1, with three unpaired electrons and 93% of the atoms' spin on one Mn, it has 6 O at 1.97 Å, where Sb had 6 O at 2.03 Å.", "At a charge of 0 the defect can capture an electron from the conduction-band bottom, which frees 2.01 eV. The atoms then move, by 1.1 amu^½ Å in mass-weighted distance, and give 0.50 eV to phonons, so the emission peaks at 1.51 eV. Of that relaxation, 0.34 eV is the correction for the cell's size, mostly for the ions' polarisation beyond it. The motion and its forces are only those within the cell. By the forces that set off that motion, the phonons' mean energy is 57 meV, and so the Huang–Rhys factor is 8.8. That makes the band 0.40 eV wide at half its height in the cold, and 0.45 eV at 300 K. The two states' parabolas cross 1.1 eV up, which is the classical barrier to capture without light. Any error in HSE06's gap passes into these energies. Stiff modes rule the phonons' mean energy, so the Huang–Rhys factor is a lower bound. This isn't the light of a transition within Mn's own d or f shells, which wasn't calculated. In our tests in GaN, this method's emission peaks were 0.15 to 0.9 eV too low.", "Where Mn has a partly filled d or f shell, its levels are less sure, since r²SCAN misplaces such a shell. The spin isn't settled, since with three unpaired electrons the charge of +1 lies only about 0.09 eV higher than with five; and with two unpaired electrons the charge of 0 lies only about 0.05 eV higher than with four.", "With the Fermi level at the valence-band top, the formation energy is 10.25 eV at a charge of −2. By these runs that charge is never stable, and in a larger cell the defect may not keep it.", "At a charge of +2, where it isn't stable, the last carriers may be the band's own, which only so small a cell holds near the defect. Only the nearest neighbours are listed, so longer bonds may be left out. HSE06 often makes so wide a gap too narrow, by a few tenths of an eV or, in the widest, by over 2 eV, so levels may lie further from one edge or both than is given, and one just inside the true gap may be missed. The edges' error also passes into the formation energies of charged states, and of those with a shallow or localised carrier."]}, "run_times": {"this_property": ["Our DFT code, r²SCAN single point (12 atoms, 60 k-points): 20 s on 4 vCPUs (Intel Xeon Platinum 8259CL).", "Our DFT code, HSE06 single point with band energies (12 atoms, 63 k-points, bands at 4 k-points): 2.4 min on 16 vCPUs (Intel Xeon).", "Our DFT code, r²SCAN single point with band energies (12 atoms, 5×5×5 k-mesh, bands at 4 k-points): 20 s on 4 vCPUs (Intel Xeon).", "Our DFT code, r²SCAN DFPT Γ-point phonons, permittivity and Born charges with their ground state (12 atoms, 100 k-points, further k-points of its own for the field's response): 39 s on 16 vCPUs (Intel Xeon).", "pydefect, finite-size charge corrections, 41 runs: 1 to 3 s each on 4 vCPUs (AMD EPYC), summing to 96 s.", "Its runs, timed or not, include those on the perfect crystal, and any on an element, but not those behind its hull of competing phases."]}}